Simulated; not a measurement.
{"formula": "Ni2Zn", "space_group": "P2/m", "property": "relaxed structure and formation energy", "method": {"name": "r²SCAN", "program": "dft", "known_error": "On magnetic metals in our tests, it missed measured formation enthalpies by 0.08 eV per atom and volumes by 2% on average. Its competing phases and elements may have used any of our builds. Put on one zero, their energies agreed within 0.13 meV per atom in nine of ten, but about one magnetic run in fifty ended in another state."}, "notes": ["The hull is built from a list of measured and predicted phases of these elements, in the same method. Most of those were relaxed by a learned potential and then loosely by DFT, which in a few left the potential's cell as it was.", "In our tests the cohesive energies of 22 transition metals missed by 0.4 eV per atom on average, and a compound carries its elements' errors in proportion.", "The states at the Fermi level are averaged over about 0.1 eV.", "A label such as Ni1 counts that element's sites, in the structure's order.", "The formation energy is relative to ferromagnetic fcc Ni and hcp Zn.", "r²SCAN can give a metal moments that are too large, or that the real one lacks, and can choose the wrong order."], "caution": "Some of these results are doubtful; see the notes after them.", "structure": {"cell": {"a": 4.237, "b": 2.577, "c": 6.173, "beta": 94.77}, "sites": [["Ni", "1a", 0, 0, 0], ["Ni", "1e", 0.5, 0.5, 0], ["Ni", "2m", 0.3177, 0, 0.6712], ["Zn", "2n", 0.1845, 0.5, 0.3305]], "relaxed_in": "r²SCAN", "before_relaxation": {"source": "a calculated one from the Alexandria database", "space_group": "P2/m", "cell": {"a": 4.284, "b": 2.622, "c": 6.337, "beta": 100.97}, "sites": [["Ni", "1a", 0, 0, 0], ["Ni", "1e", 0.5, 0.5, 0], ["Ni", "2m", 0.2595, 0, 0.6716], ["Zn", "2n", 0.2382, 0.5, 0.3296]]}}, "values": {"formation_energy_eV_per_atom": -0.139, "energy_above_hull_meV_per_atom": 31, "cohesive_energy_eV_per_atom": 3.73, "band_gap_eV": 0.0, "states_at_fermi_level_per_eV_per_atom": 0.74, "unenhanced_sommerfeld_coefficient_mJ_per_K2_per_mol_of_atoms": 1.75, "density_g_per_cm3": 9.04, "volume_Å3_per_atom": 11.19, "magnetic_order": "ferromagnetic", "kind_of_order_is_decided_in_this_method": false, "net_moment_μB_per_formula_unit": 0.64, "dimensions_of_bonding": 3, "is_polar": false, "nearest_neighbours_Å": {"Ni–Ni": 2.47, "Ni–Zn": 2.47}, "neighbours": {"Ni1": "8 Ni (4 at 2.48, 2 at 2.53 and 2 at 2.58 Å) and 4 Zn at 2.48 Å [cuboctahedron]", "Ni2": "10 Ni (4 at 2.47, 4 at 2.48 and 2 at 2.58 Å) and 2 Zn at 2.53 Å [cuboctahedron]", "Ni3": "6 Zn (2 at 2.47 and 4 at 2.49 Å) and 6 Ni at 2.47 to 2.72 Å [cuboctahedron]", "Zn": "9 Ni at 2.47 to 2.53 Å and 3 Zn (2 at 2.58 and 1 at 2.71 Å) [cuboctahedron]"}, "lowest_mixture_of_other_formulas": [{"formula": "NiZn", "space_group": "P4/mmm", "share_of_atoms": 0.667, "formation_energy_eV_per_atom": -0.254, "structure_is_from": "the Materials Project"}, {"formula": "Ni", "share_of_atoms": 0.333}], "energy_above_that_mixture_meV_per_atom": 31}, "notes_on_the_results": {"notes": ["DFT reaches this structure both by itself and after a learned potential has taken the relaxation's first steps. No distortion of lower symmetry was looked for, except any that an order of spins or orbitals brings, so the crystal may be unstable against one.", "Another structure of this formula, one built by analogy with a form of Pd₂Zn, in space group Pnma, lies 2 meV per atom below the crystal, which counts as a tie, and has nearly the same volume.", "The magnetic order is undecided, since the lowest states are too close to rank with confidence."]}, "run_times": {"relaxation_and_ground_state": ["The learned potential PET-OMat, first guess at the structure, which DFT may not use (6 atoms): 12 s on 4 vCPUs (AMD EPYC).", "r²SCAN single point, 11 runs (6 atoms): from 13 s (648 k-points, light settings) to 46 s (648 k-points, spin-polarised, light settings) on 4 vCPUs (Intel Xeon), summing to 5.0 min.", "r²SCAN single point, 12 runs (spin-polarised): from 13 s (12 atoms, 324 k-points, light settings) to 87 s (24 atoms, 192 k-points, light settings) on 16 vCPUs, summing to 5.5 min.", "r²SCAN relaxation, 5 runs (spin-polarised): from 13 s (6 atoms, 210 k-points, 5 steps) to 36 s (6 atoms, 560 k-points, 9 steps) on 16 vCPUs (Intel Xeon), summing to 2.0 min.", "r²SCAN single point with band energies, 2 runs (6 atoms, 1,296 k-points, bands at 431 k-points, spin-polarised): 28 to 29 s each on 16 vCPUs (Intel Xeon).", "Together these used 2.6 vCPU-hours."]}}